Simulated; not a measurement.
{"formula": "Sr2Sn3Bi3", "space_group": "P-62m", "property": "optical response and colour of a metal", "method": {"name": "r²SCAN+rVV10", "program": "dft", "known_error": "In our tests on 21 metals, its reflectance near 633 nm missed the measured one by 4 percentage points in the median, but by 19 to 28 in copper, TiN and AuAl₂, and in an earlier test by 38 in VN."}, "notes": ["The spectrum is that of independent particles, without local fields or spin–orbit coupling. The free electrons' damping isn't calculated, but taken as 0.1 eV. The transitions between bands are smeared by 0.1 eV, and their lifetimes, which would smooth peaks and dips, are left out.", "A reflectance is a flat surface's at normal incidence, and the colour is that of its mirror reflection in daylight. They and ε are means over polarisations. The film is free-standing and has that mean ε, and the sunlight is AM1.5G. The sphere is far smaller than the wavelength, and a value for a range is a mean over photon energy.", "The lowest plasmon is taken as the first energy at which ε₁ rises through zero with an ε₂ under 2, or under 5 if that zero is sharp. The strongest peak of energy loss can lie far higher. Over 8 eV ε₁ often grazes zero, so the plasmon can be many eV wide, and another zero could have counted. Its energy hasn't been tested against measurement."], "structure": {"cell": {"a": 8.362, "c": 4.294}, "sites": [["Sr", "2c", "1/3", "2/3", 0], ["Sn", "3f", 0.2093, 0, 0], ["Bi", "3g", 0.6671, 0, 0.5]], "relaxed_in": "r²SCAN+rVV10", "starting_structure": "a calculated one from the Alexandria database"}, "values": {"unscreened_plasma_energy_of_free_electrons_eV": 2.72, "least_unscreened_plasma_energy_over_polarisations_eV": 2.05, "polarisation_of_plasmon_and_onset": "along c", "lowest_plasmon_eV": 12.63, "interband_onset_eV": null, "reflectance_percent": {"450 nm": 60, "550 nm": 59, "633 nm": 54, "650 nm": 53}, "permittivity_at_633_nm": {"ε1": 16, "ε2": 26}, "interband_ε2": {"0.5 eV": 14, "0.75 eV": 13, "1 eV": 12, "1.25 eV": 17, "1.5 eV": 23, "2 eV": 27, "3 eV": 22, "5 eV": 4.5}, "colour_CIELAB": {"L*": 81, "a*": -3, "b*": -2, "C*": 4}, "sunlight_absorbed_by_an_opaque_piece_percent": 46, "daylight_through_a_10_nm_film_percent": 13, "width_of_hyperbolic_range_eV": 0.0, "absorption_of_a_small_sphere_in_water_um2_per_um3": {"400 to 700 nm": 8.2, "700 to 1350 nm": 3.0}, "mean_interband_ε2_from_800_to_2500_nm": 16}, "ground_state": {"method": "r²SCAN+rVV10", "program": "dft", "energy_above_hull_meV_per_atom": 107, "magnetic_order": "none"}, "notes_on_the_results": {"notes": ["The free electrons' plasma energy is 2.72 eV (2.0 across c and 3.7 along c). The plasmon is given for light polarised along c, where the crystal conducts best. That polarisation's ε₁ first rises through zero at 0.75 eV, but with an ε₂ of 19 that is too damped to count as a plasmon. The lowest zero that is sharp, or has little loss, is the plasmon at 12.63 eV.", "Up to 8 eV, the mean ε₂ of the transitions between bands has a local peak of 34 at 2.4 eV. For light polarised along c, the ε₂ of the transitions between bands is already over 1 at 0.3 eV, the lowest energy that is looked at, so no onset is given. A clear window, in which it stays under 1 just above the plasmon, is looked for only where the plasmon lies under 5 eV.", "At 633 nm, by axis, ε is 23 + 18i across c and 2.5 + 41i along c. Depending on the polarisation, it reflects 50% across c and 64% along c, a contrast of 14 points.", "The absorption of a small sphere of it in water has no strong, clear peak between 0.5 and 5 eV, but rises to 110 μm² per μm³ by 5 eV. The sphere's plasmon needs ε₁ near −3.5 and a small ε₂.", "From 2.01 eV to 2.83 eV, ε₁ is negative for one polarisation and positive for another, and that is the widest of several such stretches. But to count as hyperbolic it has to be larger in size than ε₂ in both, and no such range is 0.05 eV wide. Within that stretch it comes nearest at 2.40 eV, where ε is 9.1 + 36i across c and −8.4 + 31i along c.", "The remaining notes are on the crystal's structure and ground state.", "Spin–orbit coupling takes the ground state's density of states at the Fermi level from 0.37 to 0.47 per eV per atom."]}, "run_times": {"this_property": ["r²SCAN+rVV10 single point with independent-particle optics (8 atoms, 270 k-points, 134 bands, k·p interpolation between the k-points): 2.2 min on 4 vCPUs (Intel Xeon)."]}}